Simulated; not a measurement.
{"formula": "Zr7O11N2", "space_group": "P1", "property": "effective masses", "method": {"name": "r²SCAN without spin–orbit coupling or phonons, as the bare bands' conductivity masses, averaged over each edge's carriers at 300 K", "program": "The DFT code and BoltzTraP2 26.3.1"}, "notes": ["A carrier's mass is the harmonic mean over directions.", "The distance to the next band is the least at one k-point, among the states within 0.1 eV of the edge.", "A density-of-states mass gives the effective density of states at 300 K, and can lie under the conductivity mass where a band isn't parabolic.", "Values are capped at 50 mₑ. A heavier mass is only rough, and the interpolation's noise can make it far too light.", "Coordinates of k are in the reciprocal axes of the conventional cell.", "The remaining notes are on the crystal's structure and ground state.", "The gap in r²SCAN is typically 20 to 30% too narrow, by our tests."], "caution": "Some of these results are doubtful; see the notes after them.", "values": {"electron_mass_mₑ": 7.9, "electron_masses_by_direction_mₑ": {"at 17° from [10−1]": 6.0, "at 11° from b": 8.2, "at 17° from [1−11]": 11}, "electron_density_of_states_mass_mₑ": 7.8, "effective_density_of_conduction_states_at_300_K_per_cm3": 5.5e+20, "conduction_bottom_at": "zone-boundary point k = (0, 0.5, 0)", "distance_to_the_next_conduction_band_eV": 0.01, "hole_mass_mₑ": 8.4, "hole_masses_by_direction_mₑ": {"along c": 3.7, "at 17° from a": 14, "at 4° from the normal to the ac plane": "over 50"}, "hole_density_of_states_mass_mₑ": 7.3, "effective_density_of_valence_states_at_300_K_per_cm3": 5e+20, "valence_top_at": "zone-boundary point k = (0.5, 0.5, 0)", "distance_to_the_next_valence_band_eV": 0.07}, "structure": {"cell": {"a": 8.08, "b": 8.09, "c": 8.12, "alpha": 72.8, "beta": 72.28, "gamma": 72.46}, "sites": [["Zr", "1a", 0, 0, 0], ["Zr", "1a", 0.0128, 0.8403, 0.6352], ["Zr", "1a", 0.0834, 0.5769, 0.284], ["Zr", "1a", 0.1568, 0.3866, 0.9206], ["Zr", "1a", 0.2127, 0.1876, 0.5854], ["Zr", "1a", 0.3302, 0.9456, 0.2369], ["Zr", "1a", 0.3958, 0.6948, 0.8932], ["Zr", "1a", 0.4401, 0.5077, 0.5375], ["Zr", "1a", 0.5212, 0.317, 0.1823], ["Zr", "1a", 0.6052, 0.1012, 0.7932], ["Zr", "1a", 0.6917, 0.8857, 0.4111], ["Zr", "1a", 0.7474, 0.702, 0.0441], ["Zr", "1a", 0.8064, 0.491, 0.7146], ["Zr", "1a", 0.893, 0.2254, 0.3389], ["O", "1a", 0.1144, 0.0537, 0.4419], ["O", "1a", 0.1201, 0.144, 0.1164], ["O", "1a", 0.2007, 0.9408, 0.7674], ["O", "1a", 0.2087, 0.8007, 0.1162], ["O", "1a", 0.2517, 0.7353, 0.4468], ["O", "1a", 0.2734, 0.5959, 0.7648], ["O", "1a", 0.2855, 0.4717, 0.0779], ["O", "1a", 0.308, 0.4175, 0.392], ["O", "1a", 0.442, 0.0655, 0.4048], ["O", "1a", 0.4829, 0.1453, 0.0586], ["O", "1a", 0.5147, 0.871, 0.9381], ["O", "1a", 0.5668, 0.7644, 0.2734], ["O", "1a", 0.5793, 0.7004, 0.6296], ["O", "1a", 0.6401, 0.3881, 0.3508], ["O", "1a", 0.6489, 0.351, 0.6932], ["O", "1a", 0.7791, 0.1266, 0.1886], ["O", "1a", 0.8849, 0.7921, 0.1945], ["O", "1a", 0.9213, 0.6901, 0.509], ["O", "1a", 0.9503, 0.5985, 0.8249], ["O", "1a", 0.9504, 0.4746, 0.1572], ["O", "1a", 0.9843, 0.3671, 0.4853], ["O", "1a", 0.9962, 0.263, 0.8232], ["N", "1a", 0.3509, 0.2653, 0.7179], ["N", "1a", 0.6274, 0.5181, 0.9774], ["N", "1a", 0.7751, 0.0211, 0.5471], ["N", "1a", 0.8458, 0.9315, 0.8737]], "relaxed_in": "r²SCAN", "starting_structure": "a calculated one from the Materials Project"}, "ground_state": {"method": "r²SCAN", "program": "dft", "energy_above_hull_meV_per_atom": 36, "magnetic_order": "none"}, "notes_on_the_results": {"notes": ["Holes, whose edge lies at the zone-boundary point k = (0.5, 0.5, 0): 3.74 mₑ along c, 13.9 at 17° from a and 55 at 4° from the normal to the ac plane, with a harmonic mean of 8.39. Their density-of-states mass, with all bands and valleys, is 7.31 mₑ. At the edge's own wavevector, the next band lies 0.27 eV lower. Among the states within 0.1 eV of the edge, that vertical distance falls to about 0.07 eV."], "on_the_method": {"known_error": "We have no test on bands as narrow as its electrons' and holes', whose masses depend strongly on the functional, and whose real carriers often hop as small polarons."}}, "run_times": {"this_property": ["r²SCAN single point with band energies, 5 runs (40 atoms, 3×3×3 k-mesh): from 51 s (bands at 63 k-points) to 2.6 min (bands at 320 k-points) on 16 vCPUs (AMD EPYC), summing to 9.4 min.", "BoltzTraP2, band interpolation and Boltzmann transport (40 atoms, 12 bands, 377 irreducible k-points): 6 s on 4 vCPUs (Intel Xeon).", "Together these used 2.5 vCPU-hours."]}}